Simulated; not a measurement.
{"material": "amorphous Al₂O₃ on Ge₇Sn", "family": "amorphous insulators on silicon, germanium and other cubic channels", "design": {"channel": "Ge7Sn", "host": "Al", "guest": null, "share": 0.5, "nitrogen": 0}, "what": "one periodic stack of amorphous Al₂O₃ and Ge₇Sn(001), with two interfaces", "formula": "Al64Sn12Ge76O112", "method": "A stack is periodic, with two abrupt interfaces on Ge₇Sn(001), and has no native oxide, interlayer, hydrogen or fixed charge. The insulator has just enough extra anions to take the electrons of the faces' cut bonds. The channel is an unstrained, ordered cell of eight atoms, and not a random alloy. The insulator was melted and quenched between the faces by the learned potential PET-MAD, with every mass set to 25 u, under restraints that keep the channel whole, its back bonds free of anions, the anions apart and the film unpolarised. Then r²SCAN relaxed it for up to about eight steps at one k-point, with the channel's inner planes held, and lined up the two sides by the potentials at their atoms. The insulator's edges are medians over 6 cells of the glass alone, which PET-MAD quenched and r²SCAN relaxed. They are from PBE0 with 1/ε∞ of exact exchange, in one snapshot of PET-MAD's zero-point and 300 K vibrations. The channel's edges are HSE06's at r²SCAN's lattice, with the valence edge raised as spin–orbit coupling raises r²SCAN's. The code is our DFT code, but for the channel's lattice and spin–orbit shift and the glass's ε∞, which are VASP's.", "check_against_measurements": {"summary": "This method failed its check, against internal photoemission from one group on 12 channels and photoemission from seven groups on silicon. Between channels, a change in the insulator's conduction edge over the channel's valence edge was 0.68 eV off (root mean square), where 0.5 was allowed and predicting no change gives 0.70. A change of insulator was 0.69 eV off for electrons, against 0.64, and 0.87 for holes, against 0.92. Without silica, both were about twice as far off as predicting no change. Against internal photoemission, the conduction edges of insulators other than silica lay 0.5 eV too low on silicon, on average, and 0.5 eV too high on germanium. Barriers for holes were 0.7 eV too high on average, and Al₂O₃'s and HfO₂'s on silicon 0.9 to 2.3 eV too high. Nine of the alloy channels weren't compared, SiGe among them. The channel's gap, which the barrier for electrons subtracts, is unchecked, as are the density, the permittivity and the bonds.", "properties": {}}, "caveats": ["The potential feels no long-range field, and it sets where the ions near the interface end up, and so the interface's dipole. Melting eight pairs again in r²SCAN moved their mean barriers by up to 0.7 eV, and the standard errors leave that out.", "A stack has a gap if r²SCAN gives it over 0.3 eV at its one k-point. The others are averaged in, and the mean is unsound if they are the majority.", "By our own rule, a cell is partly crystallised if its cations' strongest Bragg peak is over half a perfect crystal's. Glassy ones have 0.15 to 0.4 of it, and some lie between.", "The hybrid's gaps of these glasses can miss those of real films by about 2 eV either way. Silica's is 9.9 eV against a measured 8.9 (Afanas'ev and Stesmans, 2000)."], "caution": "Some of these results are doubtful; see the notes after them.", "against_photoemission": "In this design's mean, the insulator's conduction edge over the channel's valence edge is 0.32 eV above one group's measured value, and the barrier for holes is 0.88 eV above what follows from that group's gap of the insulator.", "this_stack": {"electron_barrier_ev": 3.021, "hole_barrier_ev": 4.209, "r2scan_gap_at_one_k_point_ev": 0.432}, "mean_of_all_stacks": {"electron_barrier_ev": 3.149, "hole_barrier_ev": 4.082, "percent_with_a_gap": 90.0}, "partly_crystallised": false, "strongest_bragg_peak_of_the_cations": 0.163, "mean_atom_of_the_channel_faces": {"bonds_to_insulator_anions": 2.0, "bonds_to_insulator_cations": 0.062, "bonds_along_the_face": 0.0, "share_with_under_four_bonds": 0.062}, "largest_force_left_ev_angstrom": 0.105, "quench_ps": 13.8, "structure_from_learned_potential": {"lattice_angstrom": [[11.592, 0.0, 0.0], [0.0, 11.592, 0.0], [0.0, 0.0, 31.783]], "sites_fractional": [["Ge", 0.0149, 0.9846, 0.4621], ["Ge", 0.2824, 0.296, 0.4529], ["Ge", 0.9821, 0.4652, 0.4575], ["Ge", 0.2653, 0.7772, 0.4608], ["Ge", 0.4986, 0.9498, 0.4634], ["Ge", 0.7628, 0.2763, 0.4628], ["Ge", 0.503, 0.5007, 0.4592], ["Ge", 0.7937, 0.7935, 0.4585], ["Ge", 0.1263, 0.3774, 0.4085], ["Sn", 0.3942, 0.1198, 0.4193], ["Ge", 0.1357, 0.8799, 0.411], ["Sn", 0.3757, 0.6331, 0.412], ["Ge", 0.6343, 0.3818, 0.4134], ["Sn", 0.8815, 0.1261, 0.4179], ["Ge", 0.636, 0.8712, 0.4111], ["Sn", 0.8871, 0.6311, 0.4133], ["Ge", 0.0038, 0.2503, 0.3654], ["Ge", 0.2551, 0.0063, 0.367], ["Ge", 0.013, 0.7581, 0.3649], ["Ge", 0.2476, 0.5018, 0.3643], ["Ge", 0.5087, 0.2557, 0.3677], ["Ge", 0.7504, 0.0027, 0.3667], ["Ge", 0.5094, 0.7553, 0.3645], ["Ge", 0.7514, 0.5037, 0.3661], ["Ge", 0.125, 0.125, 0.3206], ["Ge", 0.375, 0.375, 0.3206], ["Ge", 0.125, 0.625, 0.3206], ["Ge", 0.375, 0.875, 0.3206], ["Ge", 0.625, 0.125, 0.3206], ["Ge", 0.875, 0.375, 0.3206], ["Ge", 0.625, 0.625, 0.3206], ["Ge", 0.875, 0.875, 0.3206], ["Ge", 0.0041, 0.9959, 0.2766], ["Ge", 0.2459, 0.2541, 0.2766], ["Ge", 0.0041, 0.4959, 0.2766], ["Ge", 0.2459, 0.7541, 0.2766], ["Ge", 0.5041, 0.9959, 0.2766], ["Ge", 0.7459, 0.2541, 0.2766], ["Ge", 0.5041, 0.4959, 0.2766], ["Ge", 0.7459, 0.7541, 0.2766], ["Ge", 0.125, 0.375, 0.2295], ["Sn", 0.375, 0.125, 0.2295], ["Ge", 0.125, 0.875, 0.2295], ["Sn", 0.375, 0.625, 0.2295], ["Ge", 0.625, 0.375, 0.2295], ["Sn", 0.875, 0.125, 0.2295], ["Ge", 0.625, 0.875, 0.2295], ["Sn", 0.875, 0.625, 0.2295], ["Ge", 0.0041, 0.2541, 0.1824], ["Ge", 0.2459, 0.9959, 0.1824], ["Ge", 0.0041, 0.7541, 0.1824], ["Ge", 0.2459, 0.4959, 0.1824], ["Ge", 0.5041, 0.2541, 0.1824], ["Ge", 0.7459, 0.9959, 0.1824], ["Ge", 0.5041, 0.7541, 0.1824], ["Ge", 0.7459, 0.4959, 0.1824], ["Ge", 0.125, 0.125, 0.1383], ["Ge", 0.375, 0.375, 0.1383], ["Ge", 0.125, 0.625, 0.1383], ["Ge", 0.375, 0.875, 0.1383], ["Ge", 0.625, 0.125, 0.1383], ["Ge", 0.875, 0.375, 0.1383], ["Ge", 0.625, 0.625, 0.1383], ["Ge", 0.875, 0.875, 0.1383], ["Ge", 0.9994, 0.0063, 0.0947], ["Ge", 0.2545, 0.2498, 0.0953], ["Ge", 0.0036, 0.4918, 0.093], ["Ge", 0.2501, 0.7545, 0.0946], ["Ge", 0.509, 0.9931, 0.0922], ["Ge", 0.7446, 0.2616, 0.0921], ["Ge", 0.4971, 0.5067, 0.0934], ["Ge", 0.7531, 0.7474, 0.0942], ["Ge", 0.1416, 0.3772, 0.0501], ["Sn", 0.3926, 0.1372, 0.045], ["Ge", 0.1358, 0.8898, 0.0532], ["Sn", 0.372, 0.6355, 0.041], ["Ge", 0.6274, 0.3988, 0.0477], ["Sn", 0.8818, 0.1407, 0.0441], ["Ge", 0.6269, 0.8598, 0.0475], ["Sn", 0.8851, 0.6279, 0.0416], ["Ge", 0.0554, 0.2344, 0.0007], ["Ge", 0.246, 0.0144, 0.0024], ["Ge", 0.0155, 0.788, 0.0025], ["Ge", 0.185, 0.5441, 0.0027], ["Ge", 0.5226, 0.2763, 0.9985], ["Ge", 0.7822, 0.9628, 0.0092], ["Ge", 0.5148, 0.7539, 0.9828], ["Ge", 0.7131, 0.5425, 0.9941], ["O", 0.1546, 0.5975, 0.814], ["Al", 0.1057, 0.8523, 0.7091], ["O", 0.8002, 0.8312, 0.8904], ["O", 0.8351, 0.1669, 0.6742], ["Al", 0.8803, 0.3058, 0.6628], ["Al", 0.5336, 0.3769, 0.613], ["O", 0.1001, 0.1332, 0.7221], ["Al", 0.8962, 0.3229, 0.846], ["Al", 0.6378, 0.9565, 0.5554], ["Al", 0.1394, 0.3817, 0.5433], ["Al", 0.2676, 0.5908, 0.7757], ["Al", 0.0958, 0.3973, 0.6261], ["Al", 0.595, 0.2042, 0.7628], ["O", 0.3693, 0.7041, 0.7836], ["O", 0.2406, 0.2473, 0.9084], ["O", 0.1412, 0.4121, 0.7623], ["O", 0.0815, 0.0485, 0.83], ["O", 0.3441, 0.0882, 0.7087], ["O", 0.1447, 0.4505, 0.8767], ["Al", 0.8325, 0.9577, 0.604], ["O", 0.756, 0.9688, 0.6546], ["Al", 0.2438, 0.5419, 0.9035], ["Al", 0.8906, 0.6623, 0.693], ["O", 0.3991, 0.7005, 0.9444], ["O", 0.1351, 0.1084, 0.9835], ["Al", 0.0533, 0.8823, 0.9095], ["O", 0.7924, 0.5084, 0.9499], ["Al", 0.552, 0.849, 0.89], ["O", 0.1805, 0.7254, 0.5018], ["O", 0.0802, 0.2299, 0.5519], ["Al", 0.3046, 0.2366, 0.8599], ["Al", 0.3846, 0.4617, 0.5314], ["Al", 0.262, 0.7584, 0.5988], ["Al", 0.7073, 0.8533, 0.6866], ["O", 0.962, 0.8527, 0.6123], ["O", 0.0178, 0.772, 0.8709], ["Al", 0.8926, 0.5652, 0.7878], ["Al", 0.086, 0.0439, 0.7715], ["Al", 0.6504, 0.119, 0.9329], ["Al", 0.3302, 0.2531, 0.6009], ["Al", 0.501, 0.6843, 0.7572], ["O", 0.1155, 0.0343, 0.5006], ["O", 0.8587, 0.2796, 0.5685], ["O", 0.4658, 0.3435, 0.9541], ["O", 0.6396, 0.1006, 0.8033], ["O", 0.1221, 0.9606, 0.6695], ["Al", 0.7038, 0.085, 0.6965], ["Al", 0.4256, 0.2195, 0.6934], ["O", 0.7403, 0.0677, 0.8872], ["Al", 0.9871, 0.7078, 0.5993], ["Al", 0.1877, 0.1424, 0.5284], ["Al", 0.2163, 0.9827, 0.8419], ["Al", 0.616, 0.9162, 0.7869], ["O", 0.0458, 0.7233, 0.6902], ["Al", 0.794, 0.7014, 0.5478], ["O", 0.4243, 0.3693, 0.5723], ["Al", 0.0774, 0.9508, 0.6159], ["O", 0.7877, 0.931, 0.7923], ["O", 0.7392, 0.0633, 0.573], ["O", 0.2214, 0.2914, 0.8171], ["Al", 0.8727, 0.7389, 0.8587], ["Al", 0.7515, 0.5536, 0.6325], ["Al", 0.9807, 0.1166, 0.8627], ["O", 0.9055, 0.7189, 0.8021], ["O", 0.9691, 0.0536, 0.5997], ["Al", 0.1615, 0.6249, 0.6809], ["Al", 0.1218, 0.4318, 0.8201], ["O", 0.3847, 0.5411, 0.8828], ["O", 0.7449, 0.5634, 0.7865], ["O", 0.4491, 0.9327, 0.7741], ["O", 0.7803, 0.617, 0.8631], ["O", 0.6461, 0.2962, 0.5958], ["O", 0.1908, 0.922, 0.8938], ["O", 0.9423, 0.0896, 0.7678], ["Al", 0.9765, 0.1996, 0.5881], ["Al", 0.2914, 0.8058, 0.921], ["Al", 0.2857, 0.3374, 0.7669], ["O", 0.5843, 0.8394, 0.9457], ["Al", 0.8003, 0.0874, 0.7921], ["O", 0.2367, 0.5989, 0.7246], ["Al", 0.1191, 0.6171, 0.5324], ["O", 0.0585, 0.4898, 0.5049], ["Al", 0.8878, 0.8413, 0.7664], ["Al", 0.5805, 0.6242, 0.6799], ["O", 0.0979, 0.4845, 0.6713], ["Al", 0.3396, 0.0079, 0.6031], ["Al", 0.379, 0.009, 0.9077], ["O", 0.9448, 0.5596, 0.7344], ["O", 0.3183, 0.9472, 0.9574], ["O", 0.3284, 0.0816, 0.8608], ["O", 0.8326, 0.7943, 0.7158], ["O", 0.5874, 0.5144, 0.6373], ["O", 0.6884, 0.2336, 0.5073], ["O", 0.6106, 0.7552, 0.7871], ["Al", 0.4991, 0.8314, 0.6173], ["O", 0.7613, 0.1544, 0.7436], ["O", 0.6372, 0.191, 0.9808], ["Al", 0.1474, 0.7219, 0.8468], ["O", 0.9423, 0.3274, 0.714], ["O", 0.3865, 0.3963, 0.4757], ["Al", 0.6297, 0.4803, 0.7697], ["O", 0.6426, 0.3393, 0.771], ["O", 0.8274, 0.4206, 0.635], ["O", 0.4396, 0.2755, 0.6413], ["O", 0.4399, 0.1963, 0.7771], ["O", 0.7912, 0.3783, 0.8745], ["O", 0.2203, 0.4866, 0.9531], ["O", 0.3769, 0.8688, 0.4825], ["O", 0.2537, 0.8452, 0.7262], ["Al", 0.5034, 0.6058, 0.9128], ["O", 0.33, 0.317, 0.7161], ["O", 0.4681, 0.7295, 0.7045], ["O", 0.0171, 0.2616, 0.8741], ["O", 0.2648, 0.1245, 0.6346], ["O", 0.5965, 0.972, 0.5038], ["O", 0.3435, 0.4663, 0.7924], ["Al", 0.7196, 0.2142, 0.5606], ["O", 0.5263, 0.0381, 0.9114], ["O", 0.0109, 0.2738, 0.6358], ["O", 0.2409, 0.5072, 0.5391], ["O", 0.8936, 0.8739, 0.9855], ["O", 0.7463, 0.8438, 0.5727], ["O", 0.2165, 0.8354, 0.8202], ["O", 0.8715, 0.3776, 0.4807], ["O", 0.3917, 0.9089, 0.6484], ["O", 0.9467, 0.6833, 0.5471], ["O", 0.7287, 0.7169, 0.4994], ["O", 0.5912, 0.4793, 0.9001], ["Al", 0.3792, 0.0666, 0.7622], ["O", 0.2135, 0.3499, 0.5984], ["O", 0.9, 0.8908, 0.4818], ["O", 0.0324, 0.8958, 0.7547], ["O", 0.7711, 0.5582, 0.5748], ["Al", 0.0408, 0.4415, 0.7233], ["O", 0.5697, 0.7006, 0.8751], ["O", 0.2202, 0.2794, 0.5038], ["O", 0.7463, 0.0124, 0.9585], ["O", 0.5494, 0.5388, 0.8142], ["O", 0.5706, 0.1705, 0.7058], ["O", 0.5086, 0.9584, 0.5861], ["O", 0.2445, 0.0169, 0.7827], ["O", 0.5909, 0.9292, 0.8444], ["O", 0.3983, 0.8668, 0.8877], ["Al", 0.6098, 0.081, 0.8589], ["Al", 0.8677, 0.432, 0.5791], ["O", 0.0216, 0.4512, 0.581], ["O", 0.031, 0.3167, 0.9566], ["O", 0.6138, 0.7712, 0.6502], ["O", 0.962, 0.4407, 0.8144], ["O", 0.2173, 0.6891, 0.8946], ["Al", 0.5261, 0.3388, 0.9037], ["O", 0.3141, 0.125, 0.5616], ["O", 0.4076, 0.7377, 0.5906], ["Al", 0.3483, 0.804, 0.6852], ["O", 0.9629, 0.0063, 0.9029], ["Al", 0.1156, 0.3252, 0.9113], ["O", 0.2145, 0.9103, 0.5925], ["Al", 0.7455, 0.4981, 0.8981], ["Al", 0.8166, 0.9621, 0.9125], ["Al", 0.4329, 0.4677, 0.837], ["O", 0.7378, 0.611, 0.6846], ["Al", 0.9221, 0.1752, 0.724], ["O", 0.5867, 0.6137, 0.9691], ["Al", 0.2059, 0.0901, 0.6849], ["O", 0.5045, 0.541, 0.5125], ["O", 0.1353, 0.6772, 0.5865], ["Al", 0.3161, 0.8505, 0.7785], ["O", 0.6053, 0.2196, 0.8911], ["O", 0.6496, 0.9477, 0.7253], ["Al", 0.6514, 0.6487, 0.8291], ["O", 0.8987, 0.6377, 0.6366], ["O", 0.253, 0.72, 0.6535], ["O", 0.8646, 0.1763, 0.8318], ["O", 0.5539, 0.5577, 0.7312], ["O", 0.0961, 0.8086, 0.9555], ["O", 0.4291, 0.3292, 0.8596]]}, "structure_after_r2scan": {"lattice_angstrom": [[11.592, 0.0, 0.0], [0.0, 11.592, 0.0], [0.0, 0.0, 31.783]], "sites_fractional": [["Ge", 0.0, 0.9701, 0.4594], ["Ge", 0.2665, 0.2846, 0.452], ["Ge", 0.9722, 0.4578, 0.4571], ["Ge", 0.2601, 0.7705, 0.4567], ["Ge", 0.4868, 0.9483, 0.4605], ["Ge", 0.7548, 0.2697, 0.4622], ["Ge", 0.4945, 0.4858, 0.4589], ["Ge", 0.7754, 0.7836, 0.4579], ["Ge", 0.1172, 0.3733, 0.4078], ["Sn", 0.3844, 0.1171, 0.4179], ["Ge", 0.1269, 0.8717, 0.4094], ["Sn", 0.3774, 0.6263, 0.412], ["Ge", 0.6294, 0.3748, 0.413], ["Sn", 0.8768, 0.1228, 0.418], ["Ge", 0.6285, 0.87, 0.4101], ["Sn", 0.8806, 0.6276, 0.4147], ["Ge", 0.9992, 0.2457, 0.3643], ["Ge", 0.2484, 0.0004, 0.3659], ["Ge", 0.0065, 0.751, 0.3639], ["Ge", 0.2445, 0.4984, 0.3644], ["Ge", 0.5043, 0.252, 0.3667], ["Ge", 0.7468, 0.0003, 0.366], ["Ge", 0.5065, 0.7518, 0.3636], ["Ge", 0.7475, 0.5, 0.366], ["Ge", 0.125, 0.125, 0.3206], ["Ge", 0.375, 0.375, 0.3206], ["Ge", 0.125, 0.625, 0.3206], ["Ge", 0.375, 0.875, 0.3206], ["Ge", 0.625, 0.125, 0.3206], ["Ge", 0.875, 0.375, 0.3206], ["Ge", 0.625, 0.625, 0.3206], ["Ge", 0.875, 0.875, 0.3206], ["Ge", 0.0041, 0.9959, 0.2766], ["Ge", 0.2459, 0.2541, 0.2766], ["Ge", 0.0041, 0.4959, 0.2766], ["Ge", 0.2459, 0.7541, 0.2766], ["Ge", 0.5041, 0.9959, 0.2766], ["Ge", 0.7459, 0.2541, 0.2766], ["Ge", 0.5041, 0.4959, 0.2766], ["Ge", 0.7459, 0.7541, 0.2766], ["Ge", 0.125, 0.375, 0.2295], ["Sn", 0.375, 0.125, 0.2295], ["Ge", 0.125, 0.875, 0.2295], ["Sn", 0.375, 0.625, 0.2295], ["Ge", 0.625, 0.375, 0.2295], ["Sn", 0.875, 0.125, 0.2295], ["Ge", 0.625, 0.875, 0.2295], ["Sn", 0.875, 0.625, 0.2295], ["Ge", 0.0041, 0.2541, 0.1824], ["Ge", 0.2459, 0.9959, 0.1824], ["Ge", 0.0041, 0.7541, 0.1824], ["Ge", 0.2459, 0.4959, 0.1824], ["Ge", 0.5041, 0.2541, 0.1824], ["Ge", 0.7459, 0.9959, 0.1824], ["Ge", 0.5041, 0.7541, 0.1824], ["Ge", 0.7459, 0.4959, 0.1824], ["Ge", 0.125, 0.125, 0.1383], ["Ge", 0.375, 0.375, 0.1383], ["Ge", 0.125, 0.625, 0.1383], ["Ge", 0.375, 0.875, 0.1383], ["Ge", 0.625, 0.125, 0.1383], ["Ge", 0.875, 0.375, 0.1383], ["Ge", 0.625, 0.625, 0.1383], ["Ge", 0.875, 0.875, 0.1383], ["Ge", 0.9961, 0.0063, 0.095], ["Ge", 0.2539, 0.2461, 0.0956], ["Ge", 0.9992, 0.4955, 0.0917], ["Ge", 0.2424, 0.7569, 0.0947], ["Ge", 0.5076, 0.9913, 0.0922], ["Ge", 0.7392, 0.264, 0.0924], ["Ge", 0.4966, 0.5055, 0.0932], ["Ge", 0.7487, 0.7494, 0.094], ["Ge", 0.1224, 0.3555, 0.0512], ["Sn", 0.3783, 0.122, 0.0437], ["Ge", 0.1193, 0.881, 0.0519], ["Sn", 0.3725, 0.6407, 0.0421], ["Ge", 0.613, 0.3883, 0.0453], ["Sn", 0.8674, 0.1342, 0.0449], ["Ge", 0.6125, 0.8493, 0.0464], ["Sn", 0.8669, 0.622, 0.04], ["Ge", 0.0332, 0.2222, 0.9998], ["Ge", 0.2237, 0.0038, 0.0019], ["Ge", 0.9926, 0.7815, 0.0022], ["Ge", 0.2372, 0.4826, 0.0077], ["Ge", 0.5028, 0.2619, 0.9976], ["Ge", 0.7631, 0.9602, 0.0122], ["Ge", 0.4924, 0.7361, 0.9787], ["Ge", 0.6957, 0.53, 0.9928], ["O", 0.1324, 0.5645, 0.812], ["Al", 0.0725, 0.8266, 0.7075], ["O", 0.8325, 0.8013, 0.9017], ["O", 0.8039, 0.1395, 0.6726], ["Al", 0.8518, 0.2764, 0.6595], ["Al", 0.5102, 0.3446, 0.6126], ["O", 0.0647, 0.104, 0.7197], ["Al", 0.8633, 0.2976, 0.8441], ["Al", 0.6078, 0.9358, 0.5548], ["Al", 0.1228, 0.3612, 0.5428], ["Al", 0.2411, 0.5576, 0.7724], ["Al", 0.0679, 0.3698, 0.6243], ["Al", 0.5609, 0.1733, 0.7612], ["O", 0.34, 0.6733, 0.7806], ["O", 0.213, 0.228, 0.9072], ["O", 0.1088, 0.3825, 0.7607], ["O", 0.0436, 0.0176, 0.8281], ["O", 0.311, 0.0562, 0.7071], ["O", 0.1124, 0.4262, 0.8769], ["Al", 0.803, 0.9313, 0.6021], ["O", 0.7247, 0.9419, 0.6529], ["Al", 0.2146, 0.515, 0.9033], ["Al", 0.8616, 0.636, 0.6896], ["O", 0.3729, 0.6797, 0.9428], ["O", 0.1179, 0.1015, 0.983], ["Al", 0.0014, 0.8433, 0.9056], ["O", 0.7715, 0.4959, 0.9479], ["Al", 0.5062, 0.82, 0.8864], ["O", 0.1823, 0.7077, 0.4979], ["O", 0.0594, 0.2074, 0.5491], ["Al", 0.2749, 0.2104, 0.8587], ["Al", 0.3772, 0.4351, 0.5306], ["Al", 0.2322, 0.7352, 0.5968], ["Al", 0.6757, 0.8264, 0.6847], ["O", 0.9319, 0.8263, 0.6099], ["O", 0.9962, 0.7295, 0.8647], ["Al", 0.8606, 0.5378, 0.7851], ["Al", 0.0509, 0.0174, 0.7699], ["Al", 0.6194, 0.0928, 0.932], ["Al", 0.3052, 0.2271, 0.5999], ["Al", 0.4718, 0.6557, 0.7543], ["O", 0.1023, 0.0149, 0.4978], ["O", 0.8359, 0.2548, 0.5654], ["O", 0.4404, 0.3223, 0.9523], ["O", 0.606, 0.0698, 0.802], ["O", 0.0912, 0.9327, 0.6673], ["Al", 0.672, 0.0573, 0.6946], ["Al", 0.3918, 0.1874, 0.6918], ["O", 0.7012, 0.0178, 0.8872], ["Al", 0.9551, 0.6821, 0.5929], ["Al", 0.1699, 0.1229, 0.5263], ["Al", 0.1781, 0.9514, 0.8408], ["Al", 0.5816, 0.8902, 0.785], ["O", 0.0145, 0.6963, 0.6895], ["Al", 0.7525, 0.679, 0.5454], ["O", 0.4043, 0.3379, 0.571], ["Al", 0.0469, 0.9244, 0.6135], ["O", 0.7558, 0.9042, 0.7915], ["O", 0.7139, 0.0391, 0.5713], ["O", 0.191, 0.2682, 0.8167], ["Al", 0.8492, 0.7102, 0.8577], ["Al", 0.7251, 0.5244, 0.6295], ["Al", 0.9471, 0.0898, 0.8614], ["O", 0.8682, 0.6915, 0.7999], ["O", 0.9418, 0.0285, 0.5967], ["Al", 0.1283, 0.5973, 0.6791], ["Al", 0.0908, 0.4053, 0.819], ["O", 0.3541, 0.5074, 0.8817], ["O", 0.7134, 0.5314, 0.7874], ["O", 0.4154, 0.9042, 0.7719], ["O", 0.7404, 0.6065, 0.8638], ["O", 0.6217, 0.263, 0.5952], ["O", 0.1445, 0.8875, 0.8912], ["O", 0.9098, 0.0709, 0.7679], ["Al", 0.9533, 0.1739, 0.5844], ["Al", 0.2462, 0.7857, 0.9203], ["Al", 0.2518, 0.307, 0.7649], ["O", 0.5571, 0.8218, 0.9399], ["Al", 0.7675, 0.0612, 0.7911], ["O", 0.2061, 0.5684, 0.7218], ["Al", 0.1339, 0.594, 0.5276], ["O", 0.056, 0.4762, 0.5035], ["Al", 0.8529, 0.8132, 0.7644], ["Al", 0.5534, 0.5943, 0.6774], ["O", 0.0655, 0.4571, 0.6694], ["Al", 0.311, 0.9823, 0.602], ["Al", 0.3421, 0.9896, 0.9068], ["O", 0.9124, 0.5318, 0.7321], ["O", 0.2802, 0.9311, 0.9555], ["O", 0.2859, 0.055, 0.8597], ["O", 0.8001, 0.7662, 0.7137], ["O", 0.5608, 0.4828, 0.6357], ["O", 0.6731, 0.2225, 0.5047], ["O", 0.579, 0.7281, 0.7849], ["Al", 0.4692, 0.8039, 0.6154], ["O", 0.7271, 0.1254, 0.7421], ["O", 0.6127, 0.1749, 0.9782], ["Al", 0.1281, 0.6894, 0.8443], ["O", 0.9109, 0.3, 0.7113], ["O", 0.3727, 0.3837, 0.4738], ["Al", 0.5981, 0.4506, 0.7692], ["O", 0.6053, 0.309, 0.7705], ["O", 0.8032, 0.393, 0.6314], ["O", 0.4126, 0.2471, 0.6406], ["O", 0.4059, 0.1655, 0.7754], ["O", 0.7668, 0.365, 0.8729], ["O", 0.1985, 0.4799, 0.956], ["O", 0.3659, 0.8658, 0.4788], ["O", 0.2206, 0.815, 0.724], ["Al", 0.4705, 0.5791, 0.9111], ["O", 0.292, 0.2823, 0.7139], ["O", 0.4348, 0.6964, 0.7016], ["O", 0.9858, 0.2355, 0.8712], ["O", 0.2359, 0.0989, 0.6335], ["O", 0.576, 0.9671, 0.5034], ["O", 0.3181, 0.4336, 0.7886], ["Al", 0.697, 0.1895, 0.558], ["O", 0.4855, 0.0283, 0.9099], ["O", 0.9842, 0.2451, 0.6331], ["O", 0.2359, 0.4833, 0.5396], ["O", 0.8784, 0.8776, 0.9875], ["O", 0.7082, 0.8197, 0.5718], ["O", 0.1898, 0.8059, 0.8179], ["O", 0.8603, 0.3738, 0.4816], ["O", 0.3591, 0.8781, 0.6465], ["O", 0.9005, 0.6686, 0.5433], ["O", 0.6959, 0.7069, 0.4958], ["O", 0.5639, 0.4557, 0.8994], ["Al", 0.3428, 0.037, 0.7607], ["O", 0.1898, 0.3267, 0.5974], ["O", 0.8823, 0.8825, 0.4798], ["O", 0.9957, 0.8713, 0.7523], ["O", 0.7397, 0.5298, 0.5719], ["Al", 0.0088, 0.4135, 0.7214], ["O", 0.529, 0.6743, 0.872], ["O", 0.2064, 0.2617, 0.5033], ["O", 0.719, 0.9968, 0.9606], ["O", 0.5162, 0.5112, 0.8128], ["O", 0.5371, 0.1405, 0.7043], ["O", 0.4777, 0.9337, 0.5853], ["O", 0.2079, 0.99, 0.781], ["O", 0.5519, 0.9007, 0.8427], ["O", 0.3567, 0.8469, 0.8875], ["Al", 0.5774, 0.0521, 0.858], ["Al", 0.8439, 0.4083, 0.5754], ["O", 0.9984, 0.4241, 0.5783], ["O", 0.0073, 0.3026, 0.9552], ["O", 0.5827, 0.7436, 0.6486], ["O", 0.9315, 0.4149, 0.8124], ["O", 0.193, 0.6606, 0.8929], ["Al", 0.5049, 0.3116, 0.9018], ["O", 0.291, 0.1016, 0.5611], ["O", 0.3772, 0.7117, 0.5881], ["Al", 0.315, 0.7724, 0.683], ["O", 0.9347, 0.991, 0.9035], ["Al", 0.0829, 0.2968, 0.9082], ["O", 0.1851, 0.8864, 0.5907], ["Al", 0.7167, 0.4812, 0.8974], ["Al", 0.794, 0.9387, 0.9174], ["Al", 0.4013, 0.4362, 0.8351], ["O", 0.7108, 0.5834, 0.681], ["Al", 0.8904, 0.1484, 0.7222], ["O", 0.5653, 0.5967, 0.9675], ["Al", 0.173, 0.0627, 0.683], ["O", 0.4972, 0.5164, 0.5131], ["O", 0.1074, 0.6571, 0.579], ["Al", 0.2853, 0.8195, 0.7757], ["O", 0.5912, 0.1955, 0.8889], ["O", 0.6178, 0.9195, 0.7237], ["Al", 0.6168, 0.6227, 0.827], ["O", 0.874, 0.6106, 0.6331], ["O", 0.2186, 0.6907, 0.6505], ["O", 0.8253, 0.1495, 0.8328], ["O", 0.5298, 0.5303, 0.7294], ["O", 0.0648, 0.7788, 0.9529], ["O", 0.4043, 0.2978, 0.8582]]}, "definitions": "The barrier for holes is the channel's valence edge less the insulator's, and that for electrons is the insulator's conduction edge less the channel's. By our own rule, the glass's valence edge passes over one filled level for every 20 anions, which in oxides usually puts it 0.2 to 0.7 eV under the highest, and with nitrogen can put it further. Its conduction edge passes over up to as many empty levels that are spread over fewer than ten atoms.", "notes_on_the_results": {"caveats": ["The channel has next to no gap in this calculation, and any that the real one has would lower the barrier for electrons."]}, "run_times": ["r²SCAN and HSE06 on the channel's crystal in our DFT code (8 atoms): 55 s on 16 vCPUs (Intel Xeon).", "melt, quench and vibrations of the glass with PET-MAD, 6 runs (125 atoms): 1,840 to 2,189 s each on 4 vCPUs (Intel Xeon).", "r²SCAN relaxation of the glass in our DFT code, 6 runs (125 atoms): 111 to 282 s each on 16 vCPUs (AMD EPYC, Intel Xeon).", "levels of the glass in our DFT code, once with HSE06 and twice with dielectric-dependent PBE0, 6 runs (125 atoms): 141 to 354 s each on 16 vCPUs (AMD EPYC, Intel Xeon).", "melt and quench of the insulator on the channel with PET-MAD, 10 runs (264 atoms): 916 to 7,910 s each on 16 vCPUs (AMD EPYC, Intel Xeon).", "r²SCAN relaxation of the stack in our DFT code, 10 runs (264 atoms): 167 to 1,078 s each on 16 vCPUs (AMD EPYC, Intel Xeon)."]}